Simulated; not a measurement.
{"material": "amorphous SiO₂/largely crystalline HfO₂ with an oxide layer of 75% Ca and 25% Mg", "family": "dipole layers between amorphous silica and largely crystalline hafnia", "design": {"dopant": "Ca", "codopant": "Mg", "share": 25}, "added_cations_1e14_per_cm2": {"Ca": 5.44, "Mg": 1.81}, "method": "Learned potentials made this structure. NEP89 quenched the two films, and PET-MAD relaxed them, and then, with every mass set to 25 u, melted the middle of the stack at 5000 K, held it at 3200 K for 4.5 ps, cooled it to 1400 K in 9 ps and then to 100 K, and relaxed it. r²SCAN at 500 eV (PAW, Γ point, dipole correction) then relaxed it for up to 12 steps, towards 0.12 eV/Å. Atoms tagged 0 stayed where the potentials put them, and those tagged 2 moved as one body. The undoped stacks' and crystalline oxides' values were calculated beforehand in the DFT code, with the same PAW files. A threshold shift is the vacuum step of a blank, which is the same stack with a layer of HfO₂, less this stack's.", "check_against_measurements": "This method missed its check: for six elements, differences between mean shifts were 0.32 V off, where 0.25 was allowed and predicting no change gives 0.44. That supports a large change's direction, and not its size. The other quantities are unchecked. No measured shift was compared for Ca.", "limits": "There is no silicon channel, gate metal or fixed charge, and the layer was put at the interface by hand. The potentials have no explicit long-range electrostatics. PET-MAD's energies favour large dipoles more than r²SCAN's do, so it probably exaggerates differences between layers. The slab's free faces can set its gap. The melt's height is fixed by an assumed volume for each oxide, which the added thickness mostly repeats.", "note": "This is one small glass. Its step scatters from glass to glass by 0.6 to 1.2 V, depending on the layer, so only the mean of many is a prediction. A state's shares are as the DFT code divides it among the atoms, and another division would give other shares.", "zero_of_the_shifts": "The blank only adds HfO₂ to HfO₂, which should shift nothing, yet its vacuum step lies 0.26 ± 0.05 V from that of the stack with no layer, for an unknown cause. So the zero of these shifts is unsure by about that much, and those from the blank were mostly more negative than the measured ones.", "threshold_shift_of_all_cells_V": {"mean": -0.756, "standard_error": 0.079, "cells": 127, "mean_from_the_stack_with_no_layer": -0.495}, "r2SCAN": {"vacuum_step_hafnia_less_silica_eV": -0.755, "slab_gap_eV": 4.368, "highest_filled_state_shares": {"O": 0.94, "Si": 0.01, "Hf": 0.02, "Ca": 0.02, "Mg": 0.0}, "lowest_empty_state_shares": {"O": 0.42, "Si": 0.01, "Hf": 0.56, "Ca": 0.01, "Mg": 0.0}, "threshold_shift_V": -0.521, "largest_force_left_eV_per_angstrom": 0.088, "dopants": {"Ca": {"effective_coordination_number": 5.09, "oxygen_bond_angstrom": 2.34, "share_of_its_oxygens_on_Si": 0.58, "share_of_its_oxygens_on_Hf": 0.58}, "Mg": {"effective_coordination_number": 3.95, "oxygen_bond_angstrom": 1.968, "share_of_its_oxygens_on_Si": 0.62, "share_of_its_oxygens_on_Hf": 0.5}}, "Si_O_Si_bridges": 40, "oxygens_on_one_Si": 16, "O_O_bonds": 0}, "structure_from_the_learned_potentials": {"cell_angstrom": [10.5, 10.5, 28.0], "elements": "O O O O O O Si O Si Si Si O O O O O Si Si Si O O O O O O Si Si Si O O O Si O O O O Si O O O O Si O O O O Si Si O O Si Si O O Si O O O O O Si Si Si Si O O O Si O O O Si O O Hf O O Hf Hf Hf O O O Hf O O O O Hf O O O Hf O O Hf O O O O Hf O Hf O O Hf O O O O O O Hf Hf Hf O Hf Hf O O O Hf Hf O Hf O O O Hf O Hf O O O O O O O O Hf Hf O O Hf O O O Ca Ca O O Ca Ca Mg Ca O Ca Mg O O", "tags": "0100011001001011101011011001110111101000011011110111000011000001101010102222111211211221221221212221112212222111221111111222111212112121212222111111111111111111", "positions_angstrom": [[2.609, 7.785, 8.038], [7.234, 5.433, 11.75], [5.663, 5.964, 8.255], [4.306, 8.141, 6.09], [8.296, 1.01, 5.927], [7.14, 8.169, 11.798], [8.831, 1.23, 11.933], [8.242, 5.737, 7.25], [5.286, 4.387, 8.189], [0.438, 5.898, 11.002], [10.488, 8.053, 6.204], [6.395, 3.799, 7.18], [3.632, 2.928, 11.766], [2.153, 3.563, 5.47], [5.159, 3.805, 9.691], [0.951, 9.698, 9.472], [3.8, 10.148, 13.945], [8.825, 5.439, 5.764], [1.237, 8.139, 8.921], [3.838, 4.085, 7.527], [4.28, 1.41, 9.52], [2.529, 3.543, 9.548], [0.274, 1.742, 5.76], [2.083, 1.881, 16.916], [1.922, 7.258, 17.075], [6.728, 1.001, 6.257], [0.624, 3.317, 6.004], [2.182, 3.188, 15.86], [7.722, 6.928, 9.535], [10.198, 1.152, 12.771], [6.477, 1.127, 7.885], [5.464, 0.41, 9.009], [1.176, 5.286, 12.268], [6.132, 10.268, 10.37], [6.224, 3.716, 13.462], [6.797, 8.0, 7.274], [0.974, 3.492, 9.14], [1.538, 8.068, 5.686], [9.853, 0.628, 7.954], [2.889, 5.972, 6.015], [6.051, 10.086, 5.833], [8.75, 9.945, 15.632], [9.195, 0.532, 10.473], [4.785, 4.361, 5.11], [3.534, 8.67, 14.576], [0.645, 1.977, 9.716], [3.884, 2.874, 10.191], [10.442, 0.521, 9.433], [9.567, 6.902, 5.466], [0.148, 4.655, 9.932], [6.491, 9.736, 11.872], [7.856, 6.807, 11.125], [9.976, 4.324, 5.434], [4.895, 9.647, 8.155], [7.15, 6.618, 8.067], [6.222, 2.207, 5.273], [8.258, 8.633, 14.869], [1.179, 7.113, 10.167], [7.487, 4.775, 5.001], [0.604, 3.731, 7.558], [3.409, 4.463, 5.993], [5.507, 8.925, 6.836], [6.265, 3.812, 5.559], [7.61, 4.117, 12.752], [4.417, 0.412, 15.268], [0.049, 7.833, 7.856], [8.256, 2.788, 11.946], [2.859, 7.511, 6.455], [9.471, 6.679, 11.47], [9.984, 9.557, 5.855], [7.627, 0.24, 12.483], [9.77, 0.587, 6.348], [9.045, 3.555, 20.985], [2.052, 8.806, 20.992], [7.296, 10.22, 21.47], [3.796, 1.16, 22.999], [0.334, 4.698, 19.248], [3.864, 0.576, 17.51], [2.133, 3.325, 18.907], [5.547, 2.307, 22.573], [3.398, 5.99, 14.827], [3.601, 3.228, 15.134], [3.801, 8.851, 22.95], [0.319, 0.631, 17.552], [0.367, 7.422, 19.084], [2.049, 6.084, 21.182], [7.298, 6.411, 22.994], [9.036, 7.037, 17.395], [7.297, 4.97, 21.469], [2.048, 3.556, 20.988], [5.907, 7.215, 17.075], [5.551, 3.553, 20.986], [3.797, 10.219, 21.474], [7.344, 9.915, 19.357], [9.047, 8.804, 20.988], [7.338, 5.91, 17.725], [0.299, 6.41, 22.997], [5.546, 0.833, 21.185], [7.298, 1.161, 22.995], [9.109, 4.509, 17.185], [0.283, 5.998, 17.55], [1.956, 4.363, 17.08], [9.047, 2.308, 22.57], [3.799, 3.602, 22.944], [3.824, 7.409, 18.892], [2.05, 7.555, 22.574], [2.048, 0.834, 21.184], [0.297, 1.162, 22.997], [3.8, 6.409, 22.995], [3.745, 2.089, 18.908], [8.903, 9.71, 17.311], [3.802, 4.596, 19.287], [0.298, 10.221, 21.473], [3.798, 4.97, 21.468], [9.054, 8.448, 18.937], [7.292, 7.349, 19.221], [5.535, 3.324, 18.839], [2.007, 7.305, 15.011], [7.386, 4.699, 19.344], [2.091, 9.938, 17.377], [0.927, 3.147, 14.864], [5.548, 7.556, 22.57], [2.048, 2.307, 22.572], [0.297, 8.852, 22.948], [5.54, 8.422, 18.885], [3.809, 9.941, 19.295], [5.567, 9.827, 17.432], [9.048, 0.831, 21.182], [2.142, 8.503, 18.835], [5.546, 8.804, 20.986], [7.272, 0.722, 17.791], [5.601, 1.848, 17.313], [5.548, 6.082, 21.18], [9.062, 1.755, 17.438], [7.295, 8.853, 22.945], [0.449, 2.151, 18.971], [7.298, 3.604, 22.946], [5.859, 4.519, 17.265], [0.295, 3.603, 22.944], [0.298, 4.971, 21.47], [9.048, 7.556, 22.573], [9.049, 6.083, 21.183], [0.2, 9.967, 19.236], [9.118, 3.257, 18.85], [5.214, 9.825, 12.942], [0.306, 6.008, 15.469], [10.251, 0.074, 15.474], [4.133, 4.588, 13.288], [5.915, 8.836, 15.378], [0.764, 8.304, 13.834], [8.676, 4.695, 13.828], [5.745, 2.244, 15.077], [1.468, 2.658, 12.626], [9.874, 4.238, 15.236], [9.484, 6.99, 13.867], [7.455, 0.466, 15.662], [3.965, 5.829, 17.124], [0.71, 10.238, 13.734], [2.532, 0.394, 13.322], [7.299, 2.222, 19.166]]}, "structure_after_r2SCAN": {"cell_angstrom": [10.5, 10.5, 28.0], "elements": "O O O O O O Si O Si Si Si O O O O O Si Si Si O O O O O O Si Si Si O O O Si O O O O Si O O O O Si O O O O Si Si O O Si Si O O Si O O O O O Si Si Si Si O O O Si O O O Si O O Hf O O Hf Hf Hf O O O Hf O O O O Hf O O O Hf O O Hf O O O O Hf O Hf O O Hf O O O O O O Hf Hf Hf O Hf Hf O O O Hf Hf O Hf O O O Hf O Hf O O O O O O O O Hf Hf O O Hf O O O Ca Ca O O Ca Ca Mg Ca O Ca Mg O O", "tags": "0100011001001011101011011001110111101000011011110111000011000001101010102222111211211221221221212221112212222111221111111222111212112121212222111111111111111111", "positions_angstrom": [[2.609, 7.785, 8.038], [7.524, 5.372, 11.752], [5.663, 5.964, 8.255], [4.306, 8.141, 6.09], [8.296, 1.01, 5.927], [7.369, 8.161, 11.729], [9.105, 1.138, 11.869], [8.242, 5.737, 7.25], [5.286, 4.387, 8.189], [0.559, 5.872, 10.925], [10.488, 8.053, 6.204], [6.395, 3.799, 7.18], [3.753, 2.85, 11.727], [2.153, 3.563, 5.47], [5.201, 3.78, 9.677], [1.054, 9.689, 9.413], [4.21, 10.026, 13.88], [8.825, 5.439, 5.764], [1.265, 8.125, 8.901], [3.838, 4.085, 7.527], [4.327, 1.359, 9.51], [2.573, 3.492, 9.556], [0.274, 1.742, 5.76], [2.701, 1.657, 16.666], [2.578, 7.005, 16.835], [6.728, 1.001, 6.257], [0.624, 3.317, 6.004], [2.784, 2.973, 15.641], [7.761, 6.876, 9.52], [10.499, 0.971, 12.647], [6.477, 1.127, 7.885], [5.521, 0.378, 9.004], [1.222, 5.246, 12.216], [6.306, 10.253, 10.292], [6.706, 3.488, 13.319], [6.797, 8.0, 7.274], [1.021, 3.459, 9.115], [1.538, 8.068, 5.686], [9.853, 0.628, 7.954], [2.889, 5.972, 6.015], [6.051, 10.086, 5.833], [9.346, 9.739, 15.394], [9.318, 0.384, 10.427], [4.785, 4.361, 5.11], [4.018, 8.559, 14.548], [0.699, 1.944, 9.682], [3.948, 2.819, 10.156], [10.531, 0.479, 9.382], [9.567, 6.902, 5.466], [0.215, 4.64, 9.883], [6.75, 9.718, 11.768], [8.034, 6.782, 11.092], [9.976, 4.324, 5.434], [4.895, 9.647, 8.155], [7.15, 6.618, 8.067], [6.222, 2.207, 5.273], [8.841, 8.464, 14.578], [1.315, 7.082, 10.123], [7.487, 4.775, 5.001], [0.604, 3.731, 7.558], [3.409, 4.463, 5.993], [5.507, 8.925, 6.836], [6.265, 3.812, 5.559], [8.049, 4.02, 12.65], [4.922, 0.297, 15.142], [0.049, 7.833, 7.856], [8.717, 2.745, 11.787], [2.859, 7.511, 6.455], [9.646, 6.706, 11.353], [9.984, 9.557, 5.855], [7.817, 0.273, 12.419], [9.77, 0.587, 6.348], [9.736, 3.264, 20.721], [2.744, 8.515, 20.728], [7.987, 9.928, 21.206], [4.487, 0.869, 22.735], [1.001, 4.431, 19.009], [4.507, 0.326, 17.285], [2.793, 3.07, 18.657], [6.238, 2.015, 22.309], [3.991, 5.862, 14.505], [4.23, 3.099, 14.993], [4.492, 8.56, 22.686], [0.982, 0.385, 17.308], [1.037, 7.159, 18.846], [2.74, 5.793, 20.918], [7.99, 6.119, 22.73], [9.706, 6.784, 17.143], [7.988, 4.678, 21.205], [2.739, 3.265, 20.724], [6.585, 6.966, 16.781], [6.242, 3.262, 20.722], [4.488, 9.928, 21.21], [8.012, 9.631, 19.105], [9.738, 8.512, 20.724], [8.008, 5.655, 17.464], [0.99, 6.119, 22.732], [6.237, 0.541, 20.92], [7.989, 0.87, 22.731], [9.764, 4.252, 16.949], [0.961, 5.746, 17.33], [2.565, 4.145, 16.851], [9.738, 2.016, 22.306], [4.49, 3.31, 22.68], [4.501, 7.132, 18.602], [2.741, 7.264, 22.31], [2.739, 0.542, 20.92], [0.988, 0.87, 22.733], [4.49, 6.117, 22.731], [4.382, 1.824, 18.677], [9.486, 9.438, 17.045], [4.482, 4.332, 19.012], [0.989, 9.929, 21.209], [4.489, 4.678, 21.204], [9.714, 8.185, 18.672], [7.951, 7.07, 18.959], [6.199, 3.075, 18.586], [2.567, 7.121, 14.77], [8.06, 4.43, 19.079], [2.742, 9.698, 17.153], [1.51, 2.977, 14.66], [6.24, 7.265, 22.306], [2.739, 2.015, 22.308], [0.988, 8.561, 22.684], [6.208, 8.152, 18.609], [4.497, 9.649, 19.046], [6.219, 9.573, 17.165], [9.739, 0.54, 20.918], [2.816, 8.231, 18.576], [6.237, 8.513, 20.721], [7.923, 0.467, 17.571], [6.25, 1.591, 17.124], [6.24, 5.79, 20.916], [9.718, 1.49, 17.211], [7.986, 8.561, 22.681], [1.118, 1.885, 18.73], [7.989, 3.312, 22.682], [6.544, 4.251, 16.991], [0.986, 3.312, 22.679], [0.988, 4.68, 21.206], [9.739, 7.265, 22.309], [9.74, 5.792, 20.918], [0.839, 9.696, 18.965], [9.779, 2.987, 18.604], [5.519, 9.714, 12.831], [0.918, 5.796, 15.249], [10.855, -0.15, 15.255], [4.684, 4.362, 13.115], [6.494, 8.623, 15.118], [1.33, 8.112, 13.574], [9.133, 4.55, 13.72], [6.344, 2.04, 14.933], [1.595, 2.684, 12.43], [10.444, 4.063, 15.044], [10.075, 6.784, 13.698], [8.072, 0.279, 15.433], [4.636, 5.577, 16.802], [1.176, 10.045, 13.476], [2.958, 0.255, 13.234], [7.968, 1.956, 18.939]]}, "run_times": ["melt and quench of 2 cells with the learned potential PET-MAD, 64 runs (160 atoms): 1,933 to 5,438 s each on 4 vCPUs (AMD EPYC, Intel Xeon).", "r²SCAN relaxation, 127 runs (160 atoms): 93 to 488 s each on 16 vCPUs (AMD EPYC, Intel Xeon).", "HSE06 single point, 4 runs (160 atoms): 426 to 916 s each on 16 vCPUs (AMD EPYC, Intel Xeon)."]}